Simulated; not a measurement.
{"formula": "Ba2CdS2F2", "space_group": "P-4m2", "property": "band gap", "method": {"name": "HSE06, without phonons or spin–orbit coupling, but for the values that name the coupling", "program": "dft", "known_error": "In our tests on 150 semiconductors to which it gave 1 to 4 eV, HSE06 missed the measured gap by 0.3 eV on average, and was up to about 1 eV too narrow in ionic ones."}, "values": {"band_gap_eV": 3.35, "gap_type": "direct", "valence_top_at": "Γ", "conduction_bottom_at": "Γ", "least_direct_gap_eV": 3.35, "band_gap_with_spin_orbit_eV": 3.32}, "structure": {"cell": {"a": 4.167, "c": 9.401}, "sites": [["Ba", "2g", 0, 0.5, 0.3307], ["Cd", "1a", 0, 0, 0], ["S", "2g", 0, 0.5, 0.8347], ["F", "1c", 0.5, 0.5, 0.5], ["F", "1d", 0, 0, 0.5]], "relaxed_in": "r²SCAN", "starting_structure": "a calculated one from the Open Quantum Materials Database"}, "ground_state": {"method": "r²SCAN", "program": "dft", "energy_above_hull_meV_per_atom": 17, "band_gap_eV": 2.78, "magnetic_order": "none"}, "notes_on_the_results": {"notes": ["The gap with spin–orbit coupling is HSE06's, less the 0.03 eV that the coupling takes from the gap in r²SCAN on this structure."]}, "run_times": {"this_property": ["HSE06 single point (7 atoms, 64 k-points): 15 s on 16 vCPUs (Intel Xeon).", "r²SCAN+SOC single point with band energies (7 atoms, 64 k-points, with a search for the band edges over many further k-points): 26 s on 16 vCPUs (Intel Xeon).", "Together these used 11 vCPU-minutes.", "Of these, the runs added for a study of the band edges with spin–orbit coupling (methods run: r²SCAN+SOC) used 6.9 vCPU-minutes.", "A calculation may also rest on runs that weren't added for it."]}}